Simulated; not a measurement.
{"material": "amorphous SiO₂/largely crystalline HfO₂ with an oxide layer of 75% V and 25% Sn", "family": "dipole layers between amorphous silica and largely crystalline hafnia", "design": {"dopant": "Sn", "codopant": "V", "share": 75}, "added_cations_1e14_per_cm2": {"Sn": 1.81, "V": 5.44}, "method": "Learned potentials made this structure. NEP89 quenched the two films, and PET-MAD relaxed them, and then, with every mass set to 25 u, melted the middle of the stack at 5000 K, held it at 3200 K for 4.5 ps, cooled it to 1400 K in 9 ps and then to 100 K, and relaxed it. r²SCAN at 500 eV (PAW, Γ point, dipole correction) then relaxed it for up to 12 steps, towards 0.12 eV/Å. Atoms tagged 0 stayed where the potentials put them, and those tagged 2 moved as one body. The undoped stacks' and crystalline oxides' values were calculated beforehand in the DFT code, with the same PAW files. A threshold shift is the vacuum step of a blank, which is the same stack with a layer of HfO₂, less this stack's.", "check_against_measurements": "This method missed its check: for six elements, differences between mean shifts were 0.32 V off, where 0.25 was allowed and predicting no change gives 0.44. That supports a large change's direction, and not its size. The other quantities are unchecked. No measured shift was compared for Sn. No measured shift was compared for V.", "limits": "There is no silicon channel, gate metal or fixed charge, and the layer was put at the interface by hand. The potentials have no explicit long-range electrostatics. PET-MAD's energies favour large dipoles more than r²SCAN's do, so it probably exaggerates differences between layers. The slab's free faces can set its gap. The melt's height is fixed by an assumed volume for each oxide, which the added thickness mostly repeats.", "note": "This is one small glass. Its step scatters from glass to glass by 0.6 to 1.2 V, depending on the layer, so only the mean of many is a prediction. A state's shares are as the DFT code divides it among the atoms, and another division would give other shares.", "zero_of_the_shifts": "The blank only adds HfO₂ to HfO₂, which should shift nothing, yet its vacuum step lies 0.26 ± 0.05 V from that of the stack with no layer, for an unknown cause. So the zero of these shifts is unsure by about that much, and those from the blank were mostly more negative than the measured ones. This layer's mean shift is negative from the blank and positive from the stack with no layer, so the calculation doesn't show which way it moves a threshold.", "threshold_shift_of_all_cells_V": {"mean": -0.144, "standard_error": 0.078, "cells": 119, "mean_from_the_stack_with_no_layer": 0.134}, "r2SCAN": {"vacuum_step_hafnia_less_silica_eV": -0.851, "slab_gap_eV": 1.798, "highest_filled_state_shares": {"O": 0.52, "Si": 0.0, "Hf": 0.01, "V": 0.08, "Sn": 0.39}, "lowest_empty_state_shares": {"O": 0.23, "Si": 0.0, "Hf": 0.02, "V": 0.72, "Sn": 0.03}, "threshold_shift_V": -0.147, "largest_force_left_eV_per_angstrom": 0.111, "dopants": {"Sn": {"effective_coordination_number": 3.79, "oxygen_bond_angstrom": 2.093, "share_of_its_oxygens_on_Si": 0.29, "share_of_its_oxygens_on_Hf": 0.29}, "V": {"effective_coordination_number": 3.77, "oxygen_bond_angstrom": 1.716, "share_of_its_oxygens_on_Si": 0.17, "share_of_its_oxygens_on_Hf": 0.46}}, "Si_O_Si_bridges": 44, "oxygens_on_one_Si": 8, "O_O_bonds": 1}, "structure_from_the_learned_potentials": {"cell_angstrom": [10.5, 10.5, 30.0], "elements": "O O Si Si Si Si O Si O O O Si O O O O O O O O Si Si Si Si O O O O O O O Si O O O O O O Si O Si O O O Si Si Si Si O O Si Si Si O O O Si O O O O O O Si Si Si O O O O O O Hf O O O Hf O Hf O O Hf Hf O Hf O O O O Hf O Hf Hf O O O O O O O O O O O O O O O O Hf O O Hf Hf O Hf O O O O Hf Hf Hf O Hf Hf Hf Hf O O O O O O Hf O O O O Hf Hf O O Hf O V O V V Sn O O O O O O O O O V O V O O O O O O O Sn V", "tags": "010000111110011101010010010000100010011011011011111011111011000100110000112111222221222122211122112221212111111212222112121212211211222112112121111111111111111111111111111", "positions_angstrom": [[1.488, 1.186, 7.013], [3.862, 1.51, 10.06], [5.208, 3.607, 6.358], [2.001, 6.512, 8.578], [0.108, 1.765, 7.708], [2.524, 10.424, 6.788], [0.242, 3.36, 11.366], [7.013, 2.687, 10.953], [3.68, 0.9, 12.824], [1.911, 1.368, 16.987], [5.758, 2.234, 11.862], [10.142, 4.735, 8.008], [2.964, 9.984, 8.306], [9.654, 0.869, 11.411], [4.728, 9.731, 10.439], [7.874, 9.65, 11.826], [0.076, 7.246, 5.214], [0.651, 7.605, 12.803], [6.92, 10.474, 6.226], [5.844, 8.688, 12.856], [5.449, 0.636, 6.56], [6.545, 5.991, 6.499], [3.764, 6.312, 10.745], [3.738, 6.014, 6.222], [5.057, 3.62, 7.974], [6.657, 3.84, 9.917], [7.717, 6.801, 5.743], [5.443, 2.107, 5.881], [2.614, 6.814, 5.39], [1.752, 9.341, 5.856], [2.466, 6.989, 10.025], [5.653, 4.68, 9.037], [9.348, 0.839, 7.199], [1.266, 7.563, 7.582], [5.007, 7.293, 10.907], [9.539, 5.99, 7.187], [3.376, 6.123, 7.807], [1.548, 9.954, 13.646], [9.437, 4.304, 10.952], [9.103, 8.836, 6.329], [4.714, 8.68, 11.69], [0.345, 1.759, 9.281], [10.342, 3.314, 7.228], [7.454, 1.309, 10.205], [4.191, 1.888, 11.612], [9.23, 7.217, 6.143], [2.04, 0.856, 13.032], [7.464, 8.777, 13.121], [3.221, 8.57, 12.326], [9.256, 4.374, 9.341], [0.354, 1.791, 10.876], [4.172, 0.146, 9.185], [1.973, 8.401, 13.373], [8.254, 3.441, 11.703], [9.649, 5.812, 11.472], [3.158, 5.904, 12.193], [9.85, 6.62, 12.883], [7.96, 9.428, 8.423], [1.635, 1.058, 11.466], [9.019, 9.752, 9.396], [6.523, 4.466, 5.932], [3.907, 4.44, 5.794], [3.986, 0.092, 6.04], [8.43, 0.116, 10.693], [1.427, 7.761, 5.966], [8.323, 10.082, 6.997], [7.525, 3.116, 19.163], [4.405, 5.054, 9.991], [5.176, 6.732, 6.032], [1.083, 5.178, 8.618], [6.45, 5.825, 8.15], [5.37, 0.556, 8.179], [7.528, 1.708, 20.63], [4.02, 5.481, 19.226], [7.498, 4.279, 22.964], [3.834, 0.483, 18.859], [5.714, 9.52, 19.213], [9.261, 5.699, 21.149], [7.499, 8.06, 24.343], [0.504, 6.814, 22.761], [3.999, 4.285, 22.973], [5.749, 5.396, 23.247], [3.997, 8.063, 24.348], [0.587, 0.446, 19.171], [5.749, 0.152, 23.255], [0.499, 4.284, 22.973], [9.248, 1.514, 24.735], [4.565, 2.782, 18.897], [2.248, 1.519, 24.743], [3.998, 2.815, 24.367], [5.749, 1.516, 24.733], [0.448, 7.084, 20.644], [7.409, 7.143, 20.728], [2.298, 2.966, 20.405], [2.249, 9.212, 24.78], [2.249, 3.964, 24.786], [1.302, 2.026, 13.866], [9.088, 8.262, 20.642], [9.245, 3.96, 24.785], [0.502, 9.538, 22.963], [3.991, 1.566, 22.78], [6.096, 5.089, 17.498], [2.247, 6.769, 24.726], [7.504, 0.148, 19.293], [7.497, 1.562, 22.778], [0.312, 3.111, 18.783], [2.188, 6.262, 17.275], [5.738, 8.259, 20.904], [7.12, 7.28, 16.168], [5.796, 4.29, 19.569], [7.472, 5.579, 19.472], [3.987, 6.814, 22.762], [9.391, 9.748, 19.216], [0.501, 8.062, 24.348], [5.751, 9.207, 24.775], [2.249, 0.157, 23.26], [7.499, 9.534, 22.957], [4.01, 8.387, 19.078], [9.353, 2.941, 20.892], [3.997, 9.539, 22.963], [2.233, 9.512, 19.24], [0.499, 2.814, 24.368], [4.051, 1.709, 20.633], [9.25, 6.764, 24.715], [0.563, 1.786, 20.674], [9.249, 5.395, 23.247], [2.248, 5.402, 23.252], [3.974, 7.026, 20.641], [5.764, 2.912, 21.062], [5.752, 3.961, 24.786], [0.095, 7.68, 16.087], [2.313, 0.448, 21.091], [5.747, 6.767, 24.713], [0.5, 1.566, 22.78], [7.499, 2.812, 24.363], [2.226, 5.684, 21.057], [9.326, 0.438, 21.064], [9.248, 9.205, 24.773], [0.404, 5.61, 19.242], [9.19, 4.413, 19.493], [9.25, 0.151, 23.256], [5.626, 0.376, 20.96], [7.497, 6.808, 22.759], [2.152, 4.618, 19.183], [10.111, 5.394, 13.953], [7.348, 6.227, 17.608], [3.348, 3.246, 11.974], [3.64, 4.518, 13.124], [3.556, 1.979, 17.522], [0.698, 3.823, 14.325], [8.461, 7.46, 13.134], [0.464, 8.41, 19.082], [8.729, 9.269, 17.258], [2.846, 3.713, 17.405], [7.008, 7.839, 18.749], [2.125, 9.136, 17.227], [5.144, 4.593, 13.606], [6.076, 9.699, 17.077], [2.231, 8.182, 20.834], [7.392, 9.009, 16.295], [7.619, 9.486, 14.577], [1.655, 7.722, 16.379], [2.554, 4.506, 14.53], [5.679, 5.682, 21.15], [8.778, 5.405, 17.458], [4.525, 1.832, 16.302], [2.477, 7.706, 14.747], [9.559, 1.17, 17.21], [0.016, 3.333, 16.063], [3.881, 5.338, 16.394], [0.338, 2.123, 17.262]]}, "structure_after_r2SCAN": {"cell_angstrom": [10.5, 10.5, 30.0], "elements": "O O Si Si Si Si O Si O O O Si O O O O O O O O Si Si Si Si O O O O O O O Si O O O O O O Si O Si O O O Si Si Si Si O O Si Si Si O O O Si O O O O O O Si Si Si O O O O O O Hf O O O Hf O Hf O O Hf Hf O Hf O O O O Hf O Hf Hf O O O O O O O O O O O O O O O O Hf O O Hf Hf O Hf O O O O Hf Hf Hf O Hf Hf Hf Hf O O O O O O Hf O O O O Hf Hf O O Hf O V O V V Sn O O O O O O O O O V O V O O O O O O O Sn V", "tags": "010000111110011101010010010000100010011011011011111011111011000100110000112111222221222122211122112221212111111212222112121212211211222112112121111111111111111111111111111", "positions_angstrom": [[1.488, 1.186, 7.013], [3.891, 1.509, 10.068], [5.208, 3.607, 6.358], [2.001, 6.512, 8.578], [0.108, 1.765, 7.708], [2.524, 10.424, 6.788], [0.256, 3.374, 11.341], [7.042, 2.692, 10.949], [3.701, 0.901, 12.826], [1.879, 1.405, 16.988], [5.804, 2.2, 11.863], [10.142, 4.735, 8.008], [2.964, 9.984, 8.306], [9.693, 0.861, 11.405], [4.73, 9.718, 10.423], [7.877, 9.691, 11.836], [0.076, 7.246, 5.214], [0.664, 7.628, 12.765], [6.92, 10.474, 6.226], [5.862, 8.674, 12.832], [5.449, 0.636, 6.56], [6.545, 5.991, 6.499], [3.76, 6.308, 10.742], [3.738, 6.014, 6.222], [5.057, 3.62, 7.974], [6.65, 3.843, 9.925], [7.717, 6.801, 5.743], [5.443, 2.107, 5.881], [2.614, 6.814, 5.39], [1.752, 9.341, 5.856], [2.468, 6.993, 10.02], [5.653, 4.68, 9.037], [9.348, 0.839, 7.199], [1.266, 7.563, 7.582], [5.007, 7.284, 10.897], [9.539, 5.99, 7.187], [3.376, 6.123, 7.807], [1.552, 9.974, 13.617], [9.454, 4.319, 10.947], [9.103, 8.836, 6.329], [4.723, 8.673, 11.678], [0.353, 1.753, 9.275], [10.342, 3.314, 7.228], [7.506, 1.332, 10.178], [4.23, 1.883, 11.621], [9.23, 7.217, 6.143], [2.06, 0.878, 13.027], [7.476, 8.789, 13.115], [3.23, 8.569, 12.309], [9.253, 4.385, 9.336], [0.378, 1.804, 10.869], [4.172, 0.146, 9.185], [1.976, 8.422, 13.351], [8.271, 3.458, 11.697], [9.662, 5.828, 11.46], [3.158, 5.897, 12.187], [9.869, 6.64, 12.87], [7.96, 9.428, 8.423], [1.669, 1.091, 11.458], [9.017, 9.741, 9.395], [6.523, 4.466, 5.932], [3.907, 4.44, 5.794], [3.986, 0.092, 6.04], [8.453, 0.128, 10.695], [1.427, 7.761, 5.966], [8.323, 10.082, 6.997], [7.483, 3.148, 19.156], [4.398, 5.055, 9.98], [5.176, 6.732, 6.032], [1.083, 5.178, 8.618], [6.45, 5.825, 8.15], [5.37, 0.556, 8.179], [7.482, 1.747, 20.615], [3.978, 5.524, 19.21], [7.458, 4.33, 22.948], [3.789, 0.53, 18.832], [5.676, 9.559, 19.192], [9.223, 5.744, 21.13], [7.459, 8.111, 24.327], [0.464, 6.865, 22.746], [3.959, 4.336, 22.958], [5.709, 5.447, 23.231], [3.957, 8.114, 24.333], [0.552, 0.496, 19.152], [5.709, 0.203, 23.24], [0.459, 4.335, 22.957], [9.208, 1.566, 24.72], [4.524, 2.823, 18.883], [2.208, 1.57, 24.727], [3.958, 2.866, 24.351], [5.709, 1.568, 24.717], [0.406, 7.125, 20.63], [7.372, 7.173, 20.711], [2.257, 3.007, 20.398], [2.209, 9.263, 24.764], [2.209, 4.015, 24.77], [1.328, 2.054, 13.856], [9.038, 8.302, 20.611], [9.205, 4.011, 24.769], [0.462, 9.589, 22.947], [3.951, 1.617, 22.764], [6.041, 5.129, 17.494], [2.207, 6.82, 24.711], [7.467, 0.185, 19.277], [7.457, 1.613, 22.762], [0.277, 3.149, 18.761], [2.162, 6.308, 17.252], [5.712, 8.306, 20.882], [7.083, 7.303, 16.149], [5.758, 4.329, 19.561], [7.439, 5.603, 19.458], [3.947, 6.865, 22.747], [9.358, 9.794, 19.203], [0.461, 8.113, 24.332], [5.711, 9.258, 24.759], [2.209, 0.208, 23.245], [7.459, 9.585, 22.941], [3.975, 8.433, 19.068], [9.316, 2.983, 20.876], [3.957, 9.59, 22.948], [2.195, 9.552, 19.227], [0.459, 2.866, 24.352], [4.009, 1.749, 20.619], [9.21, 6.816, 24.699], [0.523, 1.825, 20.661], [9.209, 5.446, 23.231], [2.208, 5.453, 23.236], [3.94, 7.074, 20.626], [5.718, 2.956, 21.054], [5.712, 4.012, 24.77], [0.078, 7.733, 16.057], [2.277, 0.491, 21.077], [5.707, 6.818, 24.698], [0.46, 1.618, 22.765], [7.459, 2.864, 24.348], [2.186, 5.726, 21.04], [9.29, 0.477, 21.043], [9.208, 9.256, 24.757], [0.368, 5.651, 19.232], [9.152, 4.45, 19.478], [9.21, 0.202, 23.24], [5.584, 0.417, 20.936], [7.457, 6.859, 22.744], [2.11, 4.655, 19.178], [10.143, 5.416, 13.932], [7.308, 6.256, 17.589], [3.418, 3.256, 11.985], [3.683, 4.534, 13.131], [3.521, 2.025, 17.51], [0.733, 3.855, 14.336], [8.48, 7.482, 13.114], [0.428, 8.457, 19.075], [8.695, 9.281, 17.25], [2.816, 3.759, 17.388], [6.952, 7.842, 18.718], [2.098, 9.174, 17.215], [5.188, 4.656, 13.592], [6.041, 9.733, 17.057], [2.194, 8.22, 20.817], [7.36, 9.036, 16.288], [7.61, 9.504, 14.571], [1.638, 7.762, 16.361], [2.592, 4.523, 14.536], [5.643, 5.729, 21.132], [8.734, 5.426, 17.447], [4.482, 1.89, 16.279], [2.466, 7.735, 14.732], [9.528, 1.186, 17.212], [-0.011, 3.346, 16.032], [3.877, 5.383, 16.424], [0.305, 2.145, 17.257]]}, "run_times": ["melt and quench of 2 cells with the learned potential PET-MAD, 64 runs (171 atoms): 2,137 to 6,844 s each on 4 vCPUs (AMD EPYC, Intel Xeon).", "r²SCAN relaxation, 128 runs (171 atoms): 112 to 1,856 s each on 16 vCPUs (AMD EPYC, Intel Xeon).", "HSE06 single point, 4 runs (171 atoms): 634 to 1,281 s each on 16 vCPUs (AMD EPYC, Intel Xeon)."]}